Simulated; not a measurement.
{"formula": "LaNi2Cu", "space_group": "R-3m", "property": "optical response and colour of a metal", "method": {"name": "r²SCAN", "program": "dft", "known_error": "In our tests on 21 metals, its reflectance near 633 nm missed the measured one by 4 percentage points in the median, but by 19 to 28 in copper, TiN and AuAl₂, and in an earlier test by 38 in VN."}, "notes": ["The spectrum is that of independent particles, without local fields or spin–orbit coupling. The free electrons' damping isn't calculated, but taken as 0.1 eV. The transitions between bands are smeared by 0.1 eV, and their lifetimes, which would smooth peaks and dips, are left out.", "A reflectance is a flat surface's at normal incidence, and the colour is that of its mirror reflection in daylight. They and ε are means over polarisations. The film is free-standing and has that mean ε, and the sunlight is AM1.5G. The sphere is far smaller than the wavelength, and a value for a range is a mean over photon energy.", "r²SCAN puts the filled d bands of Cu too high, so any transitions from them begin too low, in a true metal by some tenths of an eV. r²SCAN misplaces the f levels of La, so the transitions from or to them are unreliable.", "The lowest plasmon is taken as the first energy at which ε₁ rises through zero with an ε₂ under 2, or under 5 if that zero is sharp. The strongest peak of energy loss can lie far higher. Over 8 eV ε₁ often grazes zero, so the plasmon can be many eV wide, and another zero could have counted. Its energy hasn't been tested against measurement."], "values": {"unscreened_plasma_energy_of_free_electrons_eV": 4.7, "least_unscreened_plasma_energy_over_polarisations_eV": 2.95, "polarisation_of_plasmon_and_onset": "across c", "lowest_plasmon_eV": 8.34, "interband_onset_eV": null, "reflectance_percent": {"450 nm": 50, "550 nm": 56, "633 nm": 58, "650 nm": 59}, "permittivity_at_633_nm": {"ε1": -2.5, "ε2": 18}, "interband_ε2": {"0.5 eV": 33, "0.75 eV": 39, "1 eV": 21, "1.25 eV": 28, "1.5 eV": 22, "2 eV": 17, "3 eV": 12, "5 eV": 5.7}, "plasmonic_quality_−ε1/ε2_at_633_nm": 0.14, "colour_CIELAB": {"L*": 80, "a*": -1, "b*": 6, "C*": 6}, "sunlight_absorbed_by_an_opaque_piece_percent": 40, "daylight_through_a_10_nm_film_percent": 26, "width_of_hyperbolic_range_eV": 0.0, "absorption_of_a_small_sphere_in_water_um2_per_um3": {"400 to 700 nm": 19, "700 to 1350 nm": 4.8}, "mean_interband_ε2_from_800_to_2500_nm": 29}, "structure": {"cell": {"a": 4.151, "c": 14.054}, "sites": [["La", "3a", 0, 0, 0], ["Ni", "6c", 0, 0, 0.1895], ["Cu", "3b", 0, 0, 0.5]], "relaxed_in": "r²SCAN", "starting_structure": "a calculated one from the Alexandria database"}, "ground_state": {"method": "r²SCAN", "program": "dft", "energy_above_hull_meV_per_atom": 14, "magnetic_order": "none"}, "notes_on_the_results": {"notes": ["The free electrons' plasma energy is 4.70 eV (5.4 across c and 3.0 along c). The plasmon is given for light polarised across c, where the crystal conducts best. With the transitions between bands, the lowest plasmon lies at 8.34 eV, where that polarisation's ε₁ rises through zero and ε₂, with the free electrons' part, is 1.9.", "Up to 8 eV, the mean ε₂ of the transitions between bands has a local peak of 41 at 0.6 eV. For light polarised across c, the ε₂ of the transitions between bands is already over 1 at 0.3 eV, the lowest energy that is looked at, so no onset is given. A clear window, in which it stays under 1 just above the plasmon, is looked for only where the plasmon lies under 5 eV.", "At 633 nm, by axis, ε is −7.6 + 15i across c and 7.6 + 24i along c. Depending on the polarisation, it reflects 61% across c and 53% along c, a contrast of 8 points.", "The absorption of a small sphere of it in water has no strong, clear peak between 0.5 and 5 eV, but rises to 93 μm² per μm³ by 5 eV. The sphere's plasmon needs ε₁ near −3.5 and a small ε₂.", "From 0.47 eV to 2.52 eV, ε₁ is negative for one polarisation and positive for another, and that is the widest of several such stretches. But to count as hyperbolic it has to be larger in size than ε₂ in both, and no such range is 0.05 eV wide. Within that stretch it comes nearest at 0.97 eV, where ε is −25 + 26i across c and 19 + 20i along c."]}, "run_times": {"this_property": ["r²SCAN single point with independent-particle optics (4 atoms, 972 k-points, 78 bands, k·p interpolation between the k-points): 59 s on 4 vCPUs (Intel Xeon)."]}}